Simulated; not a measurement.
{"formula": "ZrO2", "space_group": "P2_1/c", "property": "point defect", "of": {"defect": "interstitial Ti"}, "method": {"name": "r²SCAN supercell at one k-point, searched from several starting structures in PBEsol, relaxed in VASP, given its energies by single points in our DFT code, corrected for its size, and set against HSE06's band edges, with VASP's changes of energy in a larger supercell of 144 atoms", "program": "VASP 6.6.1 for the supercells' structures, with our DFT code for their energies, our DFT code for the band edges and the permittivity, and pydefect 0.10.1 for the correction", "known_error": "Twenty-nine levels of Ti to Cu, nearly all in tetrahedral semiconductors, were 0.2 eV from measured ones on average, but both in gaps of over 3.5 eV were 0.8 too high; formation energies were 0.5 eV off for Schottky and Frenkel pairs, nearly all in halides, and a like calculation of neutral oxygen vacancies was 0.8 eV off; those tests had no larger supercell. All those tests but the oxygen vacancies' had VASP's energies for the supercells, and not our DFT code's. The cells weren't relaxed again in our DFT code, which would usually change the energies only slightly. A capture's relaxation and emission peak are more sensitive to that."}, "notes": ["Charges from +4 to −2 were calculated, in a supercell of 72 atoms whose images lie 9.6 Å apart. There, at one mean-value k-point, away from Γ, VASP relaxed 36 defect structures with PBEsol, and then, with r²SCAN, the best at each charge that the defect held. A relaxation stops, often at its first step in the second functional, once it is predicted to gain under 4 meV more in the first or 8 meV in the second, and that gain is counted. One that runs out of steps may have up to 50 meV left. The size correction (after Kumagai and Oba) uses a static permittivity of 17 to 23 by axis.", "The remaining notes are on the crystal's structure and ground state.", "The gap in r²SCAN is typically 20 to 30% too narrow, by our tests."], "values": {"host_band_gap_eV": 5.21, "stable_charges": [4, 3, 2, 1, 0, -1, -2], "transition_levels": [{"charges": "+4/+3", "above_valence_band_eV": 2.57, "below_conduction_band_eV": 2.63}, {"charges": "+3/+2", "above_valence_band_eV": 3.16, "below_conduction_band_eV": 2.05}, {"charges": "+2/+1", "above_valence_band_eV": 3.96, "below_conduction_band_eV": 1.25}, {"charges": "+1/0", "above_valence_band_eV": 4.47, "below_conduction_band_eV": 0.73}, {"charges": "0/-1", "above_valence_band_eV": 4.63, "below_conduction_band_eV": 0.58}, {"charges": "-1/-2", "above_valence_band_eV": 4.97, "below_conduction_band_eV": 0.23}], "formation_energy_with_fermi_level_at_valence_band_top_eV": {"+4": -11.06, "+3": -8.48, "+2": -5.33, "+1": -1.37, "0": 3.1, "-1": 7.74, "-2": 12.71}, "formation_energy_with_fermi_level_in_mid_gap_eV": -0.67, "growth_for_these_energies": {"favours_the_defect": "most", "chemical_potentials_from_elements_at_0_K_eV": {"Ti": -0.26}, "in_equilibrium_with": ["solid Ti₂O from the Materials Project", "solid ZrO (structure by analogy)"]}, "unpaired_electrons": {"+4": 0, "+3": 1, "+2": 0, "+1": 1, "0": null, "-1": 1, "-2": 0}, "capture_of_a_carrier": {"charge_before": 4, "captures": "electron", "zero_phonon_line_eV": 2.63, "relaxation_energy_eV": null, "mean_phonon_energy_meV": null, "huang_rhys_factor": null, "classical_barrier_to_nonradiative_capture_eV": null, "emission_peak_if_radiative_eV": null, "emission_width_at_300_K_eV": null}}, "structure": {"cell": {"a": 5.154, "b": 5.225, "c": 5.332, "beta": 99.41}, "sites": [["Zr", "4e", 0.2239, 0.0422, 0.2903], ["O", "4e", 0.0503, 0.7427, 0.5222], ["O", "4e", 0.4313, 0.1674, 0.6551]], "relaxed_in": "r²SCAN", "starting_structure": "a measured one from the Crystallography Open Database"}, "ground_state": {"method": "r²SCAN", "program": "our DFT code", "energy_above_hull_meV_per_atom": 0, "magnetic_order": "none"}, "notes_on_the_results": {"notes": ["Aligned by the mean electrostatic potential, HSE06's valence-band top lies 0.70 eV below r²SCAN's, and its conduction-band bottom 0.36 eV above r²SCAN's, whose gap is 4.15 eV with the supercell's settings. Unless it is said below, a deep level stays put while those edges move, so its depth changes by that edge's shift.", "The formation energies and levels are from single points in our DFT code with r²SCAN, at the same k-point, on the structures that VASP relaxed: the perfect cell's and the defect's at charges of +4, +3, +2, +1, 0, −1 and −2. The elements' energies are our DFT code's too, as the chemical potentials are. The structures, the spins, the orbitals that decide which states count, the changes in the larger supercell and the relaxation that follows a capture are VASP's. So are r²SCAN's own gap and band edges above.", "With r²SCAN, VASP also relaxed the states that are stable or nearly so in a larger supercell, of 144 atoms whose images lie 12.5 Å apart, and corrected them likewise. That changed their energies by −0.12 eV at +4, −0.02 eV at +3, +0.01 eV at +2, −0.03 eV at +1, −0.07 eV at 0, −0.02 eV at −1 and +0.02 eV at −2. The results include those changes, while the structures, the relaxation that follows a capture and any other state's energy are the first cell's. Counting from the valence-band top, the first cell alone gave (+4/+3) at 2.48 eV; (+3/+2) at 3.13 eV; (+2/+1) at 3.99 eV; (+1/0) at 4.51 eV; (0/−1) at 4.59 eV; (−1/−2) at 4.93 eV.", "At a charge of +4, it has 5 O at 1.84 to 1.98 Å. At a charge of +3, with one unpaired electron and 69% of the atoms' spin on one Ti, it has 5 O at 1.92 to 2.04 Å. At a charge of +2, it has 5 O at 1.92 to 2.32 Å. At a charge of +1, with one unpaired electron and 71% of the atoms' spin on one Ti, it has 5 O at 2.01 to 2.35 Å. At a charge of 0, it has 5 O at 2.02 to 2.27 Å.", "From its element at 0 K, whatever else that would form, it costs 0.26 eV less.", "At a charge of +4 the defect can capture an electron from the conduction-band bottom, which frees 2.63 eV. The energy that the atoms then give to phonons is too sensitive to the small forces that were left on the initial structure, so it isn't given, and nor is what follows from it. Any error in HSE06's gap passes into these energies. Transitions within Ti's own d or f shells weren't calculated.", "Where Ti has a partly filled d or f shell, its levels are less sure, since r²SCAN misplaces such a shell. The spin isn't settled, since in the first supercell, with two unpaired electrons the charge of 0 lies only about 0.03 eV higher than with none. That near the conduction-band bottom, and at so high a charge, (−1/−2) may not lie in the gap at all, given the error of the correction for the cell's size.", "O₂ is taken as no richer than at 1000 K and 1 bar, and all else is at 0 K. With the Fermi level less than 2.83 eV above the valence-band top its energy is below zero, so it would form until it had pushed the Fermi level back.", "The size correction reaches 2.3 eV in the first supercell, so the energy at a charge of +4 is less sure. The level (−1/−2) lies inside r²SCAN's own conduction band, and would leave the gap if it moved with that edge to HSE06's. The charge 0 is stable by only 0.08 eV, which is within this method's error, so it may not be stable at all. Its structure at a charge of −1 and −2 isn't described here, and may differ by bonds that are broken or made. Each charge's spin was chosen at a k-point that splits degenerate levels, and in PBEsol unless another came close there, so a higher one may be the true one. Only its likeliest places were calculated, so a lower one may have been missed. Only the nearest neighbours are listed, so longer bonds may be left out. HSE06 often makes so wide a gap too narrow, by a few tenths of an eV or, in the widest, by over 2 eV, so levels may lie further from one edge or both than is given, and one just inside the true gap may be missed. The edges' error also passes into the formation energies of charged states, and of those with a shallow or localised carrier."]}, "run_times": {"this_property": ["Our DFT code, r²SCAN single point, 9 runs: from 8 s (12 atoms, 72 k-points) to 39 s (72 atoms, 1 k-point) on 4 vCPUs, summing to 3.8 min.", "Our DFT code, HSE06 single point with band energies (12 atoms, 40 k-points, bands at 5 k-points): 29 s on 16 vCPUs (AMD EPYC).", "Our DFT code, r²SCAN single point with band energies (12 atoms, 126 k-points, bands at 4 k-points): 7 s on 4 vCPUs (AMD EPYC).", "Our DFT code, r²SCAN DFPT Γ-point phonons, permittivity and Born charges with their ground state (12 atoms, 72 k-points, further k-points of its own for the field's response): 28 s on 16 vCPUs (Intel Xeon).", "pydefect, finite-size charge corrections, 43 runs: 2 to 4 s each on 4 vCPUs, summing to 1.7 min.", "Its runs, timed or not, include those on the perfect crystal, and any on an element, but not those behind its hull of competing phases."]}}